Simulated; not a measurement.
{"formula": "KMg4Bi3", "space_group": "P4/mmm", "property": "refractive index and optical absorption", "method": {"name": "r²SCAN+rVV10 by independent particles, moved to HSE06's gap, without excitons, local fields, phonons or spin–orbit coupling", "program": "dft", "known_error": "In our test on PbTe, whose gap spin–orbit coupling nearly closes, this method falsely made it a solar cell of 28% efficiency."}, "notes": ["If p, d or f levels of Bi form a band edge, spin–orbit coupling mixes them, which can shrink the spread between polarisations.", "The onsets share the error of HSE06's gap. In our tests on 56 compounds of Tl, Pb or Bi, HSE06 without spin–orbit coupling missed the measured gap by 0.5 eV on average, and was usually too wide.", "The remaining notes are on the crystal's structure and ground state.", "The ground state's two gaps alone don't show whether spin–orbit coupling has inverted the bands.", "Without spin–orbit coupling, the gap in r²SCAN+rVV10 of a compound of Pb, Bi or Po can be far wider than the real one, as it is in PbTe and Bi₂Te₃.", "With spin–orbit coupling a gap in r²SCAN+rVV10 is usually too narrow, unless the bands are inverted, so it needn't be nearer the real one than the gap without."], "caution": "Some of these results are doubtful; see the notes after them.", "structure": {"cell": {"a": 4.75, "c": 11.156}, "sites": [["K", "1a", 0, 0, 0], ["Mg", "4i", 0, 0.5, 0.3318], ["Bi", "1b", 0, 0, 0.5], ["Bi", "2h", 0.5, 0.5, 0.1837]], "relaxed_in": "r²SCAN+rVV10", "starting_structure": "a calculated one from the Open Quantum Materials Database"}, "values": {"refractive_index_at_long_wavelengths": 3.3, "electronic_permittivity": 10.9, "refractive_index_at_589_nm": 4.33, "refractive_index_at_589_nm_by_polarisation": {"across c": 4.12, "along c": 4.73}, "birefringence_at_long_wavelengths": 0.191, "birefringence_at_589_nm": 0.61, "abbe_number": null, "onset_of_direct_absorption_at_1_per_μm_eV": 1.22, "onset_above_band_gap_eV": 0.41, "onset_of_direct_absorption_at_10_per_μm_eV": 2.08, "direct_absorption_at_589_nm_per_μm": 11, "efficiency_of_an_ideal_solar_cell_0.5_μm_thick_by_direct_absorption_percent": 20.2}, "ground_state": {"method": "r²SCAN+rVV10", "program": "dft", "energy_above_hull_meV_per_atom": 0, "magnetic_order": "none"}, "notes_on_the_results": {"notes": ["Spin–orbit coupling takes much of HSE06's gap, so this spectrum, which lacks it, may be far from the real one.", "Every transition is moved up by 0.04 eV, which makes the least direct gap 0.93 eV, as in HSE06. The band gap in HSE06 is 0.81 eV, and without phonons nothing is absorbed between the two.", "The transition across r²SCAN+rVV10's least direct gap, at Γ, is allowed: its Kane energy 2|p|²/m is 2.75 eV, as a mean over polarisations (0.00 across c and 8.2 along c).", "Some polarisation reaches 1 per μm at 1.02 eV, and at 1.26 eV all of them do, a spread of 0.24 eV. By axis, it is first reached at 1.26 eV across c and 1.02 eV along c. In between, the strongest absorption falls back to 1.1 per μm, at 1.14 eV.", "Up to 8 eV, the mean ε₂, smoothed by 0.1 eV, has a peak of 22 at 3.7 eV.", "Light of 589 nm lies above the direct gap, so the index there is the real part of a complex one, which we haven't tested and which can change fast with the wavelength. The mean index rises by 0.5749 from 656 to 486 nm, for an Abbe number of 5.8, which doesn't count, since the crystal absorbs at or near those wavelengths.", "Sunlight (AM1.5G) offers 53.7 mA/cm² above the band gap of 0.81 eV, of which a film 500 nm thick on a mirror, with no reflection at its front, absorbs 41.9 by direct transitions. With only the radiative loss of a perfect absorber with that gap, a film's efficiency would be 20.2%.", "Spin–orbit coupling, which is left out, narrows the least direct gap by 0.49 eV, and may move the onsets by as much. A solar cell's efficiency could be far from this one.", "Spin–orbit coupling may invert these bands, which would make this spectrum's edge false."]}, "run_times": {"this_property": ["HSE06 single point with band energies (8 atoms, 64 k-points, bands at 3 k-points): 21 s on 16 vCPUs (Intel Xeon).", "r²SCAN+rVV10 single point with independent-particle optics (8 atoms, 128 k-points, 92 bands, k·p interpolation between the k-points): 1.8 min on 4 vCPUs (Intel Xeon).", "r²SCAN+rVV10 single point with independent-particle optics (8 atoms, 128 k-points, 1 k-point for the optics, 14 empty bands): 40 s on 4 vCPUs (Intel Xeon).", "Together these used 16 vCPU-minutes."]}}